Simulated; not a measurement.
{"series": "Ions by the loss of X from Sn(NH2)X3, in the gas", "what_changes": "the ligand X", "about": "These values are gathered from the members' own records, and the series may have further members that aren't given here. A pair of members is compared in the methods that have both. The methods disagree on it if two put it in opposite orders, each by more than any stated margin, and it's otherwise too close to tell if one is within that margin. Signs are counted likewise. A percentage is null where the mean size is within the margin. Agreement between methods doesn't show that they're right.", "quantities": [{"quantity": "the threshold at 0 K of dissociative attachment, with the electron on what is lost, in eV", "methods_and_checks": ["A threshold is the least energy that an electron has to bring for the parts at rest, with no barrier or resonance calculated, and a negative one means that the step gives out energy. Single points in PySCF, in a triple-zeta basis with diffuse functions (quadruple zeta for CCSD(T)), on ωB97X-D3(BJ) structures, with a shared spin–orbit shift and, unless the value is vertical, zero-point energy. A member may never have been made. Each ion has the lowest form that any start reached. Other isomers weren't searched for, and may lie lower. Thresholds of attachment aren't checked against measurements."], "members": [{"member": "e⁻ + SnH3(NH2) → SnH2(NH2) + H⁻ (X = H)", "ωB97M-V": 2.32, "PBE0-D3(BJ)": 2.36, "r²SCAN-D4": 2.24, "B2GP-PLYP-D3(BJ)": 2.49, "CCSD(T)": 2.39}, {"member": "e⁻ + SnMe3(NH2) → SnMe2(NH2) + CH3⁻ (X = Me)", "ωB97M-V": 2.82, "PBE0-D3(BJ)": 2.83, "r²SCAN-D4": 2.67, "B2GP-PLYP-D3(BJ)": 2.84, "CCSD(T)": 2.85}, {"member": "e⁻ + SnF3(NH2) → SnF2(NH2) + F⁻ (X = F)", "ωB97M-V": 1.31, "PBE0-D3(BJ)": 1.25, "r²SCAN-D4": 1.23, "B2GP-PLYP-D3(BJ)": 1.25, "CCSD(T)": 1.43}, {"member": "e⁻ + SnCl3(NH2) → SnCl2(NH2) + Cl⁻ (X = Cl)", "ωB97M-V": 0.03, "PBE0-D3(BJ)": -0.01, "r²SCAN-D4": -0.1, "B2GP-PLYP-D3(BJ)": 0.03, "CCSD(T)": 0.11}], "agreement": {"margin": 0.05, "all methods": {"on_each_member's_sign": {"agree": 3, "disagree": 1}, "on_each_pair's_order": {"agree": 6, "disagree": 0}}, "PBE0-D3(BJ) against ωB97M-V": {"on_each_member's_sign": {"agree": 3, "disagree": 0, "too_close_to_tell": 1}, "on_each_pair's_order": {"agree": 6, "disagree": 0}, "mean_difference": -0.0125, "mean_absolute_difference_as_percent_of_the_mean_size": 2.3, "mean_absolute_difference_in_changes_between_members_as_percent_of_their_mean_size": 3.7}, "r²SCAN-D4 against ωB97M-V": {"on_each_member's_sign": {"agree": 3, "disagree": 0, "too_close_to_tell": 1}, "on_each_pair's_order": {"agree": 6, "disagree": 0}, "mean_difference": -0.11, "mean_absolute_difference_as_percent_of_the_mean_size": 6.8, "mean_absolute_difference_in_changes_between_members_as_percent_of_their_mean_size": 2.8}, "B2GP-PLYP-D3(BJ) against ωB97M-V": {"on_each_member's_sign": {"agree": 3, "disagree": 0, "too_close_to_tell": 1}, "on_each_pair's_order": {"agree": 6, "disagree": 0}, "mean_difference": 0.0325, "mean_absolute_difference_as_percent_of_the_mean_size": 3.9, "mean_absolute_difference_in_changes_between_members_as_percent_of_their_mean_size": 7.6}, "CCSD(T) against ωB97M-V": {"on_each_member's_sign": {"agree": 3, "disagree": 0, "too_close_to_tell": 1}, "on_each_pair's_order": {"agree": 6, "disagree": 0}, "mean_difference": 0.075, "mean_absolute_difference_as_percent_of_the_mean_size": 4.6, "mean_absolute_difference_in_changes_between_members_as_percent_of_their_mean_size": 3.0}}}, {"quantity": "the threshold at 0 K of dissociative ionisation, in eV", "methods_and_checks": ["A threshold is the least energy that an electron has to bring for the parts at rest, with no barrier or resonance calculated, and a negative one means that the step gives out energy. Single points in PySCF, in a triple-zeta basis with diffuse functions (quadruple zeta for CCSD(T)), on ωB97X-D3(BJ) structures, with a shared spin–orbit shift and, unless the value is vertical, zero-point energy. A member may never have been made. Each ion has the lowest form that any start reached. Other isomers weren't searched for, and may lie lower. The check that follows covers only the members that are marked as within it. On 16 measured thresholds of dissociative ionisation (of halomethanes, three hydrides and three carbonyls), ωB97M-V is off by a mean of 0.25 eV (2.1%), which passes the limit of 3% that was set beforehand, as do its trends."], "members": [{"member": "e⁻ + SnH3(NH2) → SnH2(NH2)⁺ + H + 2 e⁻ (X = H)", "ωB97M-V": 9.99, "PBE0-D3(BJ)": 9.9, "r²SCAN-D4": 9.97, "B2GP-PLYP-D3(BJ)": 9.88, "CCSD(T)": 10.02}, {"member": "e⁻ + SnMe3(NH2) → SnMe2(NH2)⁺ + CH3 + 2 e⁻ (X = Me)", "ωB97M-V": 9.06, "PBE0-D3(BJ)": 8.94, "r²SCAN-D4": 8.83, "B2GP-PLYP-D3(BJ)": 8.95, "CCSD(T)": 9.11}, {"member": "e⁻ + SnF3(NH2) → SnF2(NH2)⁺ + F + 2 e⁻ (X = F)", "note": "SnF2(NH2)⁺ keeps 1 imaginary mode, of up to 148i cm⁻¹, which pushing the atoms that way didn't remove.", "ωB97M-V": 13.42, "PBE0-D3(BJ)": 13.29, "r²SCAN-D4": 13.46, "B2GP-PLYP-D3(BJ)": 13.41, "CCSD(T)": 13.53}, {"member": "e⁻ + SnCl3(NH2) → SnCl2(NH2)⁺ + Cl + 2 e⁻ (X = Cl)", "ωB97M-V": 11.61, "PBE0-D3(BJ)": 11.56, "r²SCAN-D4": 11.63, "B2GP-PLYP-D3(BJ)": 11.54, "CCSD(T)": 11.62}], "agreement": {"margin": 0.05, "all methods": {"on_each_member's_sign": {"agree": 4, "disagree": 0}, "on_each_pair's_order": {"agree": 6, "disagree": 0}}, "PBE0-D3(BJ) against ωB97M-V": {"on_each_member's_sign": {"agree": 4, "disagree": 0}, "on_each_pair's_order": {"agree": 6, "disagree": 0}, "mean_difference": -0.0975, "mean_absolute_difference_as_percent_of_the_mean_size": 0.9, "mean_absolute_difference_in_changes_between_members_as_percent_of_their_mean_size": 1.8}, "r²SCAN-D4 against ωB97M-V": {"on_each_member's_sign": {"agree": 4, "disagree": 0}, "on_each_pair's_order": {"agree": 6, "disagree": 0}, "mean_difference": -0.0475, "mean_absolute_difference_as_percent_of_the_mean_size": 0.7, "mean_absolute_difference_in_changes_between_members_as_percent_of_their_mean_size": 5.8}, "B2GP-PLYP-D3(BJ) against ωB97M-V": {"on_each_member's_sign": {"agree": 4, "disagree": 0}, "on_each_pair's_order": {"agree": 6, "disagree": 0}, "mean_difference": -0.075, "mean_absolute_difference_as_percent_of_the_mean_size": 0.7, "mean_absolute_difference_in_changes_between_members_as_percent_of_their_mean_size": 2.3}, "CCSD(T) against ωB97M-V": {"on_each_member's_sign": {"agree": 4, "disagree": 0}, "on_each_pair's_order": {"agree": 6, "disagree": 0}, "mean_difference": 0.05, "mean_absolute_difference_as_percent_of_the_mean_size": 0.5, "mean_absolute_difference_in_changes_between_members_as_percent_of_their_mean_size": 2.2}}}, {"quantity": "the threshold at 0 K of dissociative attachment, with the electron on what remains, in eV", "methods_and_checks": ["A threshold is the least energy that an electron has to bring for the parts at rest, with no barrier or resonance calculated, and a negative one means that the step gives out energy. Single points in PySCF, in a triple-zeta basis with diffuse functions (quadruple zeta for CCSD(T)), on ωB97X-D3(BJ) structures, with a shared spin–orbit shift and, unless the value is vertical, zero-point energy. A member may never have been made. Each ion has the lowest form that any start reached. Other isomers weren't searched for, and may lie lower. Thresholds of attachment aren't checked against measurements."], "members": [{"member": "e⁻ + SnH3(NH2) → SnH2(NH2)⁻ + H (X = H)", "ωB97M-V": 1.31, "PBE0-D3(BJ)": 1.25, "r²SCAN-D4": 1.23, "B2GP-PLYP-D3(BJ)": 1.26, "CCSD(T)": 1.3}, {"member": "e⁻ + SnMe3(NH2) → SnMe2(NH2)⁻ + CH3 (X = Me)", "ωB97M-V": 1.24, "PBE0-D3(BJ)": 1.24, "r²SCAN-D4": 1.0, "B2GP-PLYP-D3(BJ)": 1.17, "CCSD(T)": 1.2}, {"member": "e⁻ + SnF3(NH2) → SnF2(NH2)⁻ + F (X = F)", "ωB97M-V": 1.41, "PBE0-D3(BJ)": 1.38, "r²SCAN-D4": 1.49, "B2GP-PLYP-D3(BJ)": 1.36, "CCSD(T)": 1.5}, {"member": "e⁻ + SnCl3(NH2) → SnCl2(NH2)⁻ + Cl (X = Cl)", "ωB97M-V": 0.2, "PBE0-D3(BJ)": 0.23, "r²SCAN-D4": 0.23, "B2GP-PLYP-D3(BJ)": 0.11, "CCSD(T)": 0.19}], "agreement": {"margin": 0.05, "all methods": {"on_each_member's_sign": {"agree": 4, "disagree": 0}, "on_each_pair's_order": {"agree": 5, "disagree": 0, "too_close_to_tell": 1}}, "PBE0-D3(BJ) against ωB97M-V": {"on_each_member's_sign": {"agree": 4, "disagree": 0}, "on_each_pair's_order": {"agree": 5, "disagree": 0, "too_close_to_tell": 1}, "mean_difference": -0.015, "mean_absolute_difference_as_percent_of_the_mean_size": 2.9, "mean_absolute_difference_in_changes_between_members_as_percent_of_their_mean_size": 8.1}, "r²SCAN-D4 against ωB97M-V": {"on_each_member's_sign": {"agree": 4, "disagree": 0}, "on_each_pair's_order": {"agree": 6, "disagree": 0}, "mean_difference": -0.0525, "mean_absolute_difference_as_percent_of_the_mean_size": 10.3, "mean_absolute_difference_in_changes_between_members_as_percent_of_their_mean_size": 28.9}, "B2GP-PLYP-D3(BJ) against ωB97M-V": {"on_each_member's_sign": {"agree": 4, "disagree": 0}, "on_each_pair's_order": {"agree": 6, "disagree": 0}, "mean_difference": -0.065, "mean_absolute_difference_as_percent_of_the_mean_size": 6.2, "mean_absolute_difference_in_changes_between_members_as_percent_of_their_mean_size": 3.8}, "CCSD(T) against ωB97M-V": {"on_each_member's_sign": {"agree": 4, "disagree": 0}, "on_each_pair's_order": {"agree": 6, "disagree": 0}, "mean_difference": 0.0075, "mean_absolute_difference_as_percent_of_the_mean_size": 3.6, "mean_absolute_difference_in_changes_between_members_as_percent_of_their_mean_size": 10.5}}}]}